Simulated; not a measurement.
{"material": "P6₃/mmc C(0001) on Cmcm HfGe₂(021)", "family": "joints between two conductors", "design": {"substrate": "HfGe2", "film": "C P6_3/mmc", "fit": 1}, "method": "One abrupt interface between two stoichiometric slabs in vacuum, at 0 K, with the film strained to the substrate. Indices are on the axes of each space group's standard setting. Each crystal was relaxed beforehand in r²SCAN+rVV10 in VASP. The learned potential PET-MAD ranked its faces and endings, and with D3 chose the arrangement, and but for magnetic metals and some other magnets set the film's thinning and inner displacements and each slab's far face, which DFT holds as they are. r²SCAN+rVV10 in our DFT code (PAW, 480 eV, dipole correction) relaxed up to 6 Å on each side of the interface, and the same atoms of each slab alone, for up to three pairs of endings. The values are those of the pair with the highest work of separation less the cost of its two cuts, which is the potential's less what the bare slabs gain in DFT.", "check_against_measurements": {"summary": "The works were compared with published values for 30 pairs. The 6 pairs of solid elements, whose values rest on estimated surface energies, were 0.27 J/m² off (root mean square), but the 24 of a metal on a carbide, nitride or boride, mostly measured as liquid drops and then raised by 28% (the median by which the solid metals' calculated surface energies exceed their liquids' measured surface tensions), were 1.3 J/m² too high on average, and their differences hardly beat predicting none (1.15 against 1.26 J/m²). The work functions of 41 faces, nearly all of elements, were 0.31 eV off, and 0.11 eV too low on average. Works between other compounds, and the distance, are unchecked. About a fifth of the library was added after this comparison: most of its magnets, ordered alloys and semimetals, every crystal of over 24 atoms, and those with Pr, Nd or a noble gas.", "properties": {"work of separation": {"bar": "missed, with an error in a change of 1.18 J/m², against a bar of 0.45 and 1.44 for predicting no change", "least_change_taken_as_resolved": "1.45 J/m²"}, "contact potential": {"bar": "missed, with an error in a change of 0.41 eV, against a bar of 0.30 and 0.82 for predicting no change", "least_change_taken_as_resolved": "0.45 eV"}}}, "warnings": ["Nothing tests how far the two crystals would react in time, or whether this interface could be grown. Other faces, endings or oxygen contents can give very different values."], "caution": "Some of these results are doubtful; see the notes after them.", "substrate": {"formula": "HfGe2", "space_group": "Cmcm", "lattice_lengths_A": [3.78, 14.938, 3.733], "face": "(021)", "cells_in_the_ending": 1, "outer_planes_before_relaxing": "Ge, Ge at 0.4 Å, Hf₂ at 1.2 Å, Ge at 2.1 Å", "on_the_relaxed_bare_face": "each element's outermost atom lies at a depth of 0.0 Å for Ge and 1.1 Å for Hf", "bare_work_function_eV": 4.73}, "film": {"formula": "C", "space_group": "P6_3/mmc", "lattice_lengths_A": [2.456, 2.456, 6.64], "face": "(0001)", "cells_in_the_ending": 1, "outer_planes_before_relaxing": "C₂, C₂ at 3.3 Å", "note": "The lattice lengths are the unstrained crystal's, and the bare levels the strained film's.", "bare_work_function_eV": 4.34}, "fit": "18 cells of C(0001) on 3 of HfGe₂(021), with [1-100] along [1-12], in 94.7 Å² and 216 atoms; the film is strained by +2.0% and −1.3% in the plane and +0.2% along its normal", "values": {"work_of_separation_J_per_m2": 0.34, "shortest_distance_across_A": 3.3, "contact_potential_eV": -0.39}, "standard_errors": {"contact_potential_eV": 0.11}, "definitions": {"work_of_separation_J_per_m2": "The energy to part the interface into two relaxed slabs, with the film still strained.", "shortest_distance_across_A": "The shortest distance between an atom of the substrate and one of the film.", "contact_potential_eV": "The film's work function less the substrate's, on the bare faces that join.", "standard_errors": "Rough allowances for tied endings, a field in a slab, charge in r²SCAN's bands or a semimetal's gap on the k-mesh. They aren't statistical, and leave out the method's own error."}, "search": ["the learned potential PET-MAD, with D3's dispersion, relaxed 32 placings, and has a work of separation of 0.35 J/m² for this one", "HfGe₂ ends, before relaxing and in one cell of its face, in Ge, Ge at 0.4 Å, Hf₂ at 1.2 Å, Ge at 2.1 Å", "C ends, before relaxing and in one cell of its face, in C₂, C₂ at 3.3 Å"], "other_endings": [], "bonding": "shortest distance across 3.30 Å (C–Ge, the film's atom first); contacts within 1.17 times their covalent radii and 0.7 Å of both atoms' shortest: none", "structure": {"cell_A": [[-1.89, 8.35, 0.0], [-11.339, 0.0, 0.0], [0.0, 0.0, 40.32]], "symbols": "Ge Ge Hf Hf Ge Ge Ge Ge Hf Hf Ge Ge Ge Ge Hf Hf Ge Ge Ge Ge Hf Hf Ge Ge Ge Ge Hf Hf Ge Ge Ge Ge Hf Hf Ge Ge Ge Ge Hf Hf Ge Ge Ge Ge Hf Hf Ge Ge Ge Ge Hf Hf Ge Ge Ge Ge Hf Hf Ge Ge Ge Ge Hf Hf Ge Ge Ge Ge Hf Hf Ge Ge C C C C C C C C C C C C C C C C C C C C C C C C C C C C C C C C C C C C C C C C C C C C C C C C C C C C C C C C C C C C C C C C C C C C C C C C C C C C C C C C C C C C C C C C C C C C C C C C C C C C C C C C C C C C C C C C C C C C C C C C C C C C C C C C C C C C C C C C C C C C C C C C", "substrate_atoms": 72, "positions_from_the_learned_potential_A": [[-5.67, 5.05, 7.12], [-5.67, 1.21, 7.37], [-3.78, 6.83, 8.3], [-3.78, 3.29, 8.48], [-3.78, 0.5, 9.0], [-5.67, 5.27, 9.6], [-5.67, 2.85, 10.41], [-3.78, 7.94, 10.86], [-3.78, 5.17, 11.6], [-3.78, 1.5, 11.85], [-5.67, 7.09, 12.53], [-5.67, 3.71, 12.93], [-5.67, 1.29, 13.8], [-3.78, 6.26, 14.2], [-3.78, 3.51, 14.89], [-5.67, 8.19, 15.15], [-5.67, 5.41, 15.87], [-5.67, 2.16, 16.32], [-3.78, 8.09, 17.12], [-3.78, 4.51, 17.76], [-3.78, 1.71, 18.24], [-5.67, 6.53, 18.41], [-5.66, 3.78, 19.35], [-7.57, 8.3, 19.6], [-1.89, 5.05, 7.12], [-1.89, 1.21, 7.37], [-11.34, 6.83, 8.3], [-11.34, 3.29, 8.48], [-11.34, 0.5, 9.0], [-1.89, 5.27, 9.6], [-1.89, 2.85, 10.41], [-11.34, 7.94, 10.86], [-11.34, 5.17, 11.6], [-11.34, 1.5, 11.85], [-1.89, 7.09, 12.53], [-1.89, 3.71, 12.93], [-1.89, 1.29, 13.8], [-11.34, 6.26, 14.2], [-11.34, 3.51, 14.89], [-1.89, 8.19, 15.15], [-1.89, 5.42, 15.87], [-1.89, 2.16, 16.32], [-11.34, 8.09, 17.13], [-11.34, 4.51, 17.76], [-11.34, 1.7, 18.24], [-1.89, 6.53, 18.41], [-1.88, 3.77, 19.35], [-3.79, 8.3, 19.6], [-9.45, 5.05, 7.12], [-9.44, 1.21, 7.37], [-7.56, 6.83, 8.3], [-7.56, 3.29, 8.48], [-7.56, 0.5, 9.0], [-9.45, 5.27, 9.6], [-9.45, 2.85, 10.41], [-7.56, 7.94, 10.86], [-7.56, 5.17, 11.6], [-7.56, 1.5, 11.85], [-9.45, 7.09, 12.53], [-9.45, 3.71, 12.93], [-9.45, 1.29, 13.8], [-7.56, 6.26, 14.2], [-7.56, 3.51, 14.89], [-9.45, 8.19, 15.15], [-9.45, 5.41, 15.87], [-9.45, 2.16, 16.32], [-7.56, 8.09, 17.12], [-7.56, 4.5, 17.77], [-7.56, 1.71, 18.24], [-9.45, 6.53, 18.41], [-9.45, 3.77, 19.36], [-11.34, 8.3, 19.6], [-4.92, 3.51, 33.2], [-5.24, 4.9, 33.2], [-4.89, 3.51, 29.69], [-6.24, 3.98, 29.69], [-4.93, 3.5, 26.23], [-5.25, 4.9, 26.22], [-4.89, 3.51, 22.8], [-6.25, 3.98, 22.8], [-7.33, 3.05, 33.2], [-7.65, 4.44, 33.2], [-7.3, 3.05, 29.69], [-8.66, 3.52, 29.69], [-7.35, 3.04, 26.21], [-7.67, 4.43, 26.22], [-7.31, 3.05, 22.79], [-8.67, 3.51, 22.78], [-6.6, 5.37, 33.2], [-6.92, 6.76, 33.2], [-6.56, 5.37, 29.69], [-7.92, 5.84, 29.69], [-6.61, 5.36, 26.22], [-6.93, 6.75, 26.22], [-6.58, 5.37, 22.8], [-7.94, 5.83, 22.79], [-5.86, 7.69, 33.2], [-4.29, 0.73, 33.2], [-5.83, 7.69, 29.69], [-7.19, 8.16, 29.69], [-5.88, 7.68, 26.22], [-4.31, 0.72, 26.22], [-5.84, 7.68, 22.82], [-7.2, 8.15, 22.82], [-9.75, 2.58, 33.2], [-10.07, 3.97, 33.2], [-9.71, 2.59, 29.69], [-11.07, 3.05, 29.69], [-9.76, 2.58, 26.22], [-10.08, 3.97, 26.22], [-9.73, 2.58, 22.77], [-11.09, 3.05, 22.77], [-9.01, 4.9, 33.2], [-9.33, 6.29, 33.2], [-8.98, 4.91, 29.69], [-10.34, 5.37, 29.69], [-9.03, 4.9, 26.22], [-9.35, 6.29, 26.22], [-8.99, 4.9, 22.78], [-10.35, 5.37, 22.79], [-8.28, 7.22, 33.2], [-6.71, 0.26, 33.2], [-8.24, 7.23, 29.69], [-9.6, 7.69, 29.69], [-8.29, 7.22, 26.22], [-6.72, 0.26, 26.22], [-8.26, 7.22, 22.8], [-9.62, 7.69, 22.8], [-5.65, 1.19, 33.2], [-5.97, 2.58, 33.2], [-5.62, 1.2, 29.69], [-6.98, 1.66, 29.69], [-5.67, 1.19, 26.22], [-5.99, 2.57, 26.22], [-5.63, 1.19, 22.81], [-6.99, 1.66, 22.8], [-0.82, 2.12, 33.2], [-1.14, 3.51, 33.2], [-0.79, 2.12, 29.69], [-2.15, 2.59, 29.69], [-0.84, 2.12, 26.22], [-1.16, 3.5, 26.22], [-0.8, 2.12, 22.79], [-2.16, 2.58, 22.8], [-11.43, 4.44, 33.2], [-11.75, 5.83, 33.2], [-11.39, 4.44, 29.69], [-1.42, 4.91, 29.69], [-11.44, 4.43, 26.22], [-11.76, 5.82, 26.22], [-11.4, 4.44, 22.78], [-1.42, 4.91, 22.8], [-10.69, 6.76, 33.2], [-11.01, 8.15, 33.2], [-10.66, 6.76, 29.69], [-12.02, 7.23, 29.69], [-10.71, 6.75, 26.22], [-11.03, 8.14, 26.22], [-10.67, 6.76, 22.8], [-12.03, 7.22, 22.81], [-8.07, 0.73, 33.2], [-8.39, 2.12, 33.2], [-8.03, 0.73, 29.69], [-9.39, 1.2, 29.69], [-8.08, 0.72, 26.22], [-8.4, 2.11, 26.22], [-8.04, 0.73, 22.8], [-9.4, 1.2, 22.79], [-2.5, 3.98, 33.2], [-2.82, 5.37, 33.2], [-2.47, 3.98, 29.69], [-3.83, 4.44, 29.69], [-2.52, 3.97, 26.22], [-2.84, 5.36, 26.22], [-2.48, 3.97, 22.8], [-3.84, 4.44, 22.8], [-1.77, 6.3, 33.2], [-2.09, 7.68, 33.2], [-1.74, 6.3, 29.69], [-3.1, 6.76, 29.69], [-1.78, 6.29, 26.21], [-2.1, 7.68, 26.22], [-1.75, 6.29, 22.81], [-3.11, 6.76, 22.82], [-10.48, 0.26, 33.2], [-10.8, 1.65, 33.2], [-10.45, 0.27, 29.69], [-0.47, 0.73, 29.69], [-10.5, 0.26, 26.22], [-10.82, 1.65, 26.22], [-10.46, 0.26, 22.81], [-0.48, 0.73, 22.81], [-4.18, 5.83, 33.2], [-4.5, 7.22, 33.2], [-4.15, 5.83, 29.69], [-5.51, 6.3, 29.69], [-4.2, 5.82, 26.22], [-4.52, 7.21, 26.22], [-4.16, 5.83, 22.81], [-5.52, 6.29, 22.81], [-3.45, 8.15, 33.2], [-1.88, 1.19, 33.2], [-3.42, 8.15, 29.69], [-2.89, 0.27, 29.69], [-3.46, 8.14, 26.22], [-1.9, 1.18, 26.22], [-3.43, 8.15, 22.83], [-2.9, 0.26, 22.83], [-3.24, 1.66, 33.2], [-3.56, 3.05, 33.2], [-3.21, 1.66, 29.69], [-4.57, 2.13, 29.69], [-3.26, 1.65, 26.21], [-3.57, 3.04, 26.22], [-3.22, 1.66, 22.82], [-4.58, 2.12, 22.8]], "relaxed_positions_A": [[-5.67, 5.05, 7.12], [-5.67, 1.21, 7.37], [-3.78, 6.83, 8.3], [-3.78, 3.29, 8.48], [-3.78, 0.5, 9.0], [-5.67, 5.27, 9.6], [-5.67, 2.85, 10.41], [-3.78, 7.94, 10.86], [-3.78, 5.17, 11.6], [-3.78, 1.5, 11.85], [-5.67, 7.09, 12.53], [-5.67, 3.71, 12.93], [-5.67, 1.29, 13.8], [-3.78, 6.26, 14.2], [-3.78, 3.52, 14.89], [-5.68, 8.19, 15.15], [-5.68, 5.43, 15.87], [-5.66, 2.14, 16.33], [-3.78, 8.08, 17.13], [-3.78, 4.53, 17.71], [-3.77, 1.71, 18.26], [-5.69, 6.53, 18.44], [-5.69, 3.81, 19.34], [-7.57, 8.32, 19.57], [-1.89, 5.05, 7.12], [-1.89, 1.21, 7.37], [-11.34, 6.83, 8.3], [-11.34, 3.29, 8.48], [-11.34, 0.5, 9.0], [-1.89, 5.27, 9.6], [-1.89, 2.85, 10.41], [-11.34, 7.94, 10.86], [-11.34, 5.17, 11.6], [-11.34, 1.5, 11.85], [-1.89, 7.09, 12.53], [-1.89, 3.71, 12.93], [-1.89, 1.29, 13.8], [-11.34, 6.26, 14.2], [-11.33, 3.52, 14.89], [-1.9, 8.19, 15.15], [-1.9, 5.43, 15.87], [-1.89, 2.14, 16.33], [-11.34, 8.08, 17.13], [-11.34, 4.53, 17.71], [-11.33, 1.72, 18.26], [-1.91, 6.53, 18.43], [-1.91, 3.82, 19.34], [-3.79, 8.32, 19.57], [-9.45, 5.05, 7.12], [-9.44, 1.21, 7.37], [-7.56, 6.83, 8.3], [-7.56, 3.29, 8.48], [-7.56, 0.5, 9.0], [-9.45, 5.27, 9.6], [-9.45, 2.85, 10.41], [-7.56, 7.94, 10.86], [-7.56, 5.17, 11.6], [-7.56, 1.5, 11.85], [-9.45, 7.09, 12.53], [-9.45, 3.71, 12.93], [-9.45, 1.29, 13.8], [-7.56, 6.26, 14.2], [-7.55, 3.52, 14.89], [-9.45, 8.19, 15.15], [-9.46, 5.43, 15.87], [-9.44, 2.14, 16.33], [-7.56, 8.08, 17.13], [-7.56, 4.53, 17.72], [-7.54, 1.71, 18.26], [-9.47, 6.53, 18.44], [-9.47, 3.81, 19.34], [-11.35, 8.33, 19.57], [-4.94, 3.44, 33.07], [-5.26, 4.82, 33.07], [-4.91, 3.44, 29.56], [-6.26, 3.9, 29.56], [-4.91, 3.55, 26.21], [-5.23, 4.94, 26.21], [-4.9, 3.49, 22.83], [-6.26, 3.95, 22.84], [-7.35, 2.97, 33.07], [-7.67, 4.36, 33.07], [-7.32, 2.97, 29.56], [-8.68, 3.44, 29.56], [-7.33, 3.09, 26.21], [-7.65, 4.48, 26.21], [-7.31, 3.02, 22.84], [-8.67, 3.49, 22.84], [-6.62, 5.29, 33.07], [-6.94, 6.68, 33.07], [-6.58, 5.29, 29.56], [-7.94, 5.76, 29.56], [-6.59, 5.41, 26.22], [-6.91, 6.8, 26.21], [-6.58, 5.34, 22.84], [-7.94, 5.8, 22.84], [-5.88, 7.61, 33.07], [-4.31, 0.65, 33.07], [-5.85, 7.61, 29.56], [-7.21, 8.08, 29.56], [-5.85, 7.73, 26.21], [-4.29, 0.77, 26.21], [-5.84, 7.65, 22.84], [-7.2, 8.12, 22.85], [-9.77, 2.51, 33.07], [-10.09, 3.9, 33.07], [-9.73, 2.51, 29.56], [-11.09, 2.98, 29.56], [-9.74, 2.63, 26.21], [-10.07, 4.02, 26.21], [-9.73, 2.56, 22.84], [-11.09, 3.02, 22.83], [-9.03, 4.83, 33.07], [-9.35, 6.22, 33.07], [-9.0, 4.83, 29.56], [-10.36, 5.3, 29.56], [-9.01, 4.95, 26.21], [-9.33, 6.34, 26.21], [-8.99, 4.87, 22.84], [-10.35, 5.34, 22.85], [-8.3, 7.15, 33.07], [-6.73, 0.19, 33.07], [-8.26, 7.15, 29.56], [-9.62, 7.61, 29.56], [-8.27, 7.26, 26.22], [-6.71, 0.3, 26.21], [-8.26, 7.19, 22.85], [-9.62, 7.66, 22.85], [-5.67, 1.12, 33.07], [-5.99, 2.5, 33.07], [-5.64, 1.12, 29.56], [-7.0, 1.58, 29.56], [-5.65, 1.24, 26.21], [-5.97, 2.62, 26.21], [-5.63, 1.16, 22.85], [-6.99, 1.63, 22.84], [-0.84, 2.04, 33.07], [-1.16, 3.43, 33.07], [-0.81, 2.05, 29.56], [-2.17, 2.51, 29.56], [-0.82, 2.17, 26.21], [-1.14, 3.55, 26.21], [-0.8, 2.09, 22.84], [-2.16, 2.56, 22.84], [-11.45, 4.36, 33.07], [-11.77, 5.75, 33.07], [-11.41, 4.37, 29.56], [-1.44, 4.83, 29.56], [-11.42, 4.48, 26.21], [-11.75, 5.87, 26.21], [-11.41, 4.41, 22.84], [-1.43, 4.88, 22.84], [-10.71, 6.68, 33.07], [-11.03, 8.07, 33.07], [-10.68, 6.68, 29.56], [-12.04, 7.15, 29.56], [-10.69, 6.81, 26.21], [-11.01, 8.19, 26.21], [-10.67, 6.73, 22.85], [-12.03, 7.2, 22.85], [-8.09, 0.65, 33.07], [-8.41, 2.04, 33.07], [-8.05, 0.65, 29.56], [-9.41, 1.12, 29.56], [-8.06, 0.77, 26.21], [-8.38, 2.16, 26.21], [-8.05, 0.7, 22.85], [-9.4, 1.17, 22.85], [-2.52, 3.9, 33.07], [-2.84, 5.29, 33.07], [-2.49, 3.9, 29.56], [-3.85, 4.37, 29.56], [-2.5, 4.02, 26.21], [-2.82, 5.41, 26.21], [-2.48, 3.95, 22.84], [-3.84, 4.42, 22.83], [-1.79, 6.22, 33.07], [-2.11, 7.61, 33.07], [-1.76, 6.22, 29.56], [-3.12, 6.69, 29.56], [-1.76, 6.34, 26.21], [-2.08, 7.73, 26.21], [-1.75, 6.27, 22.84], [-3.11, 6.73, 22.84], [-10.5, 0.19, 33.07], [-10.82, 1.58, 33.07], [-10.47, 0.19, 29.56], [-0.49, 0.66, 29.56], [-10.48, 0.31, 26.21], [-10.8, 1.7, 26.21], [-10.46, 0.23, 22.85], [-0.48, 0.7, 22.84], [-4.2, 5.75, 33.07], [-4.52, 7.14, 33.07], [-4.17, 5.76, 29.56], [-5.53, 6.22, 29.56], [-4.17, 5.88, 26.21], [-4.5, 7.26, 26.21], [-4.16, 5.8, 22.83], [-5.52, 6.27, 22.83], [-3.47, 8.07, 33.07], [-1.9, 1.11, 33.07], [-3.44, 8.08, 29.56], [-2.91, 0.19, 29.56], [-3.44, 8.2, 26.21], [-1.87, 1.23, 26.21], [-3.43, 8.12, 22.85], [-2.9, 0.24, 22.84], [-3.26, 1.58, 33.07], [-3.58, 2.97, 33.07], [-3.23, 1.58, 29.56], [-4.59, 2.05, 29.56], [-3.23, 1.7, 26.21], [-3.55, 3.09, 26.21], [-3.22, 1.63, 22.83], [-4.58, 2.1, 22.84]], "largest_force_eV_per_A": 0.195}, "notes_on_the_results": {"warnings": ["C has few states at its Fermi level, which its faces, strain or doping can therefore move, and it's calculated without spin–orbit coupling. On this k-mesh its slab shows a gap of 0.22 eV, within which that level is unsure, and the standard errors allow half of it."]}, "run_times": ["structure search with the learned potential PET-MAD and D3 (216 atoms): 965 s on 16 vCPUs (AMD EPYC).", "r²SCAN+rVV10 relaxation of a slab in our DFT code, 3 runs (72 to 216 atoms): 100 to 765 s each on 16 vCPUs (AMD EPYC, Intel Xeon).", "r²SCAN+rVV10 single point of a slab in our DFT code (216 atoms): 506 s on 60 vCPUs (AMD EPYC).", "r²SCAN+rVV10 single point of a slab in our DFT code, 2 runs (72 to 144 atoms): 172 to 244 s each on 16 vCPUs (AMD EPYC)."]}